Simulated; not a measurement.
{"formula": "YZr2Ru", "space_group": "Immm", "property": "optical response and colour of a metal", "method": {"name": "r²SCAN", "program": "dft", "known_error": "In our tests on 21 metals, its reflectance near 633 nm missed the measured one by 4 percentage points in the median, but by 19 to 28 in copper, TiN and AuAl₂, and in an earlier test by 38 in VN."}, "notes": ["The spectrum is that of independent particles, without local fields or spin–orbit coupling. The free electrons' damping isn't calculated, but taken as 0.1 eV. The transitions between bands are smeared by 0.1 eV, and their lifetimes, which would smooth peaks and dips, are left out.", "A reflectance is a flat surface's at normal incidence, and the colour is that of its mirror reflection in daylight. They and ε are means over polarisations. The film is free-standing and has that mean ε, and the sunlight is AM1.5G. The sphere is far smaller than the wavelength, and a value for a range is a mean over photon energy.", "The lowest plasmon is taken as the first energy at which ε₁ rises through zero with an ε₂ under 2, or under 5 if that zero is sharp. The strongest peak of energy loss can lie far higher. Over 8 eV ε₁ often grazes zero, so the plasmon can be many eV wide, and another zero could have counted. Its energy hasn't been tested against measurement."], "values": {"unscreened_plasma_energy_of_free_electrons_eV": 4.03, "least_unscreened_plasma_energy_over_polarisations_eV": 3.94, "polarisation_of_plasmon_and_onset": "none, as they are those of the mean ε", "lowest_plasmon_eV": 15.27, "interband_onset_eV": null, "reflectance_percent": {"450 nm": 53, "550 nm": 54, "633 nm": 55, "650 nm": 55}, "permittivity_at_633_nm": {"ε1": 2.2, "ε2": 22}, "interband_ε2": {"0.5 eV": 40, "0.75 eV": 44, "1 eV": 36, "1.25 eV": 32, "1.5 eV": 27, "2 eV": 22, "3 eV": 16, "5 eV": 9.7}, "colour_CIELAB": {"L*": 79, "a*": -1, "b*": 2, "C*": 2}, "sunlight_absorbed_by_an_opaque_piece_percent": 42, "daylight_through_a_10_nm_film_percent": 20, "width_of_hyperbolic_range_eV": 0.0, "absorption_of_a_small_sphere_in_water_um2_per_um3": {"400 to 700 nm": 14, "700 to 1350 nm": 4.8}, "mean_interband_ε2_from_800_to_2500_nm": 36}, "structure": {"cell": {"a": 3.376, "b": 5.109, "c": 10.265}, "sites": [["Y", "2a", 0, 0, 0], ["Zr", "4j", 0.5, 0, 0.2935], ["Ru", "2c", 0.5, 0.5, 0]], "relaxed_in": "r²SCAN", "starting_structure": "a calculated one from the Alexandria database"}, "ground_state": {"method": "r²SCAN", "program": "dft", "energy_above_hull_meV_per_atom": 75, "magnetic_order": "none"}, "notes_on_the_results": {"notes": ["The free electrons' plasma energy is 4.03 eV (4.1 along a, 3.9 along b and 4.0 along c). The mean ε₁ first rises through zero at 0.69 eV, but with an ε₂ of 47 that is too damped to count as a plasmon. The lowest zero that is sharp, or has little loss, is the plasmon at 15.27 eV.", "The mean ε₂ of the transitions between bands is already over 1 at 0.3 eV, the lowest energy that is looked at, so no onset is given. A clear window, in which it stays under 1 just above the plasmon, is looked for only where the plasmon lies under 5 eV.", "At 633 nm, by axis, ε is 5.7 + 20i along a, −4.5 + 20i along b and 5.3 + 26i along c. Depending on the polarisation, it reflects 50% along a, 58% along b and 55% along c, a contrast of 8 points.", "The absorption of a small sphere of it in water has no strong, clear peak between 0.5 and 5 eV, but rises to 56 μm² per μm³ by 5 eV. The sphere's plasmon needs ε₁ near −3.5 and a small ε₂.", "From 0.62 eV to 2.47 eV, ε₁ is negative for one polarisation and positive for another, and that is the widest of several such stretches. But to count as hyperbolic it has to be larger in size than ε₂ in both, and no such range is 0.05 eV wide. Within that stretch it comes nearest at 1.51 eV, where ε is 0.25 + 25i along a, −7.6 + 29i along b and 7.1 + 27i along c."]}, "run_times": {"this_property": ["r²SCAN single point with independent-particle optics (4 atoms, 648 k-points, 324-point k-mesh for the optics, 72 bands, k·p interpolation between the k-points): 31 s on 4 vCPUs (AMD EPYC)."]}}